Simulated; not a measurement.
{"formula": "Y2Zr4Al3N3", "space_group": "C2/c", "property": "relaxed structure and formation energy", "method": {"name": "r²SCAN", "program": "dft", "known_error": "On compounds other than oxides and halides in our tests, it missed measured formation enthalpies by 0.06 eV per atom and volumes by 1.6% on average. Its competing phases and elements may have used any of our builds. Put on one zero, their energies agreed within 0.13 meV per atom in nine of ten, but about one magnetic run in fifty ended in another state."}, "notes": ["A learned potential took the relaxation's first steps, and DFT finished it. No distortion of lower symmetry was looked for, except any that an order of spins or orbitals brings, so the crystal may be unstable against one.", "The hull is built from a list of measured and predicted phases of these elements, in the same method. Most of those were relaxed by a learned potential and then loosely by DFT, which in a few left the potential's cell as it was.", "In our tests the cohesive energies of 22 transition metals missed by 0.4 eV per atom on average, and a compound carries its elements' errors in proportion.", "The states at the Fermi level are averaged over about 0.1 eV.", "A label such as Zr1 counts that element's sites, in the structure's order.", "The formation energy is relative to hcp Y (ferromagnetic in r²SCAN, unlike the real metal; the moments lower that metal by about 40 meV per Y atom), ω-Zr (lower in r²SCAN than its usual form), fcc Al and N₂ molecules.", "Our list of phases has no other structure of this formula, so none was compared."], "structure": {"cell": {"a": 9.97, "b": 5.755, "c": 14.889, "beta": 103.06}, "sites": [["Y", "8f", 0.0455, 0.0813, 0.8941], ["Zr", "8f", 0.1101, 0.4105, 0.0811], ["Zr", "8f", 0.226, 0.419, 0.419], ["Al", "4e", 0, 0.4332, 0.25], ["Al", "8f", 0.2419, 0.1572, 0.2506], ["N", "4c", 0.25, 0.25, 0], ["N", "8f", 0.0837, 0.2509, 0.5]], "relaxed_in": "r²SCAN", "before_relaxation": {"source": "a calculated one from the Open Quantum Materials Database", "space_group": "C2/c", "cell": {"a": 9.991, "b": 5.765, "c": 14.878, "beta": 103.08}, "sites": [["Y", "8f", 0.0454, 0.0816, 0.8931], ["Zr", "8f", 0.1102, 0.4102, 0.0816], ["Zr", "8f", 0.2259, 0.4189, 0.4184], ["Al", "4e", 0, 0.4325, 0.25], ["Al", "8f", 0.2415, 0.1563, 0.2506], ["N", "4c", 0.25, 0.25, 0], ["N", "8f", 0.0834, 0.2502, 0.5]]}}, "values": {"formation_energy_eV_per_atom": -1.234, "energy_above_hull_meV_per_atom": 31, "cohesive_energy_eV_per_atom": 5.91, "band_gap_eV": 0.0, "states_at_fermi_level_per_eV_per_atom": 0.37, "unenhanced_sommerfeld_coefficient_mJ_per_K2_per_mol_of_atoms": 0.88, "density_g_per_cm3": 5.31, "volume_Å3_per_atom": 17.34, "magnetic_order": "none", "dimensions_of_bonding": 3, "is_polar": false, "nearest_neighbours_Å": {"Zr–N": 2.23, "Y–N": 2.45, "Al–Al": 2.88}, "neighbours": {"Y": "3 N (2 at 2.45 and 1 at 2.48 Å), 8 Zr (2 at 3.29, 2 at 3.31 and 4 at 3.37 Å), 6 Al at 3.46 to 3.67 Å and 1 Y at 3.60 Å", "Zr1 and Zr2": "3 N at 2.23 to 2.28 Å, 3 Al at 2.95 to 2.97 Å, 5 Zr at 3.05 to 3.35 Å and 4 Y at 3.29 to 3.37 Å", "Al1 and Al2": "4 Al at 2.88 to 2.89 Å, 4 Zr at 2.95 to 2.97 Å and 4 Y at 3.46 to 3.67 Å", "N1 and N2": "4 Zr at 2.23 to 2.28 Å and 2 Y at 2.45 to 2.48 Å [NZr₄Y₂ octahedron, angles 85 to 96°]"}, "lowest_mixture_of_other_formulas": [{"formula": "Zr3AlN", "space_group": "Cmcm", "share_of_atoms": 0.37, "formation_energy_eV_per_atom": -1.095, "structure_is_from": "the Materials Project"}, {"formula": "Y5ZrN6", "space_group": "C2/m", "share_of_atoms": 0.333, "formation_energy_eV_per_atom": -1.976, "structure_is_from": "Alexandria"}, {"formula": "ZrAl2", "space_group": "P6_3/mmc", "share_of_atoms": 0.25, "formation_energy_eV_per_atom": -0.607, "structure_is_from": "the Materials Project"}, {"formula": "Y3AlN", "space_group": "Pm-3m", "share_of_atoms": 0.046, "formation_energy_eV_per_atom": -1.059, "structure_is_by_analogy": true}], "energy_above_that_mixture_meV_per_atom": 31}, "notes_on_the_results": {"notes": ["Through its 3 N, Y shares edges with 1 Y and 2 Zr, and corners with 1 Y (Y–N–Y 180°) and 8 Zr. Through its 3 N, each Zr shares edges with 1 Y and 2 Zr, and corners with 4 Y and 5 Zr (Zr–N–Zr 94 to 180°). That count leaves out Al.", "No lower state came from starting with parallel spins."]}, "run_times": {"relaxation_and_ground_state": ["The learned potential PET-MAD, first guess at the structure, which DFT may not use (24 atoms): 11 s on 4 vCPUs (Intel Xeon).", "r²SCAN single point, 5 runs (24 atoms): from 7 s (72 k-points, spin-polarised, light settings) to 30 s (243 k-points) on 16 vCPUs, summing to 78 s.", "r²SCAN relaxation (24 atoms, 98 k-points, 6 steps): 43 s on 16 vCPUs (Intel Xeon).", "r²SCAN single point with band energies (24 atoms, 120 k-points, bands at 164 k-points): 21 s on 16 vCPUs (AMD EPYC).", "Together these used 39 vCPU-minutes."]}}